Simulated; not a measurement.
{"formula": "CaAlSiN3", "space_group": "Cc", "property": "an insulator's band gap by Slater's half-occupation idea, a semilocal stand-in for GW", "method": {"name": "the DFT-1/2 method, starting from the crystal as relaxed in r²SCAN", "program": "VASP 6.6.1; Quantum ESPRESSO 7.5 for the free atoms' tabulated potentials", "run_in": "PBEsol-1/2", "in_general": "Ferreira, Marques and Teles's method (2008) adds to PBEsol the change in an atom's potential on losing half an electron, cut off to give the widest gap. It is self-consistent, without spin–orbit coupling. Against Tran and Blaha's measured gaps (2017), ours average 0.3 eV too wide for 32 semiconductors (at worst 1.0), and too narrow for five wide-gap oxides (0.5), seven wide-gap halides (1.0), and copper(I) oxide and halides (0.9). Quantum ESPRESSO's atomic code gives that change in the potential, and VASP the levels. Our own scripts trim the change, add it to the PAW data, choose the shells and radii, and find the band edges.", "caveats": ["Its base functional and its rule for d shells were kept here partly because the alternatives overshot measured gaps further, and this crystal may have been among those compared.", "Al and Si are usually mixed on one site. Here they are ordered, in Cc."]}, "structure": {"cell": {"a": 9.85, "b": 5.648, "c": 5.041, "beta": 90.12}, "sites": [["Ca", "4a", 0, 0.1874, 0], ["Al", "4a", 0.1765, 0.3407, 0.4675], ["Si", "4a", 0.3278, 0.1569, 0.9725], ["N", "4a", -0.0051, 0.2535, 0.5072], ["N", "4a", 0.2164, 0.3604, 0.1046], ["N", "4a", 0.2921, 0.1157, 0.6307]], "relaxed_in": "r²SCAN", "starting_structure": "a guess, made by putting its elements into the structure of NaSi2N3 from the Materials Project"}, "values": {"band_gap_in_PBEsol-1/2_in_eV": 5.68, "excess_of_the_least_direct_gap_over_the_band_gap_in_PBEsol-1/2_in_eV": 0}, "notes_on_the_results": {"notes": ["Band gap in PBEsol-1/2, by VASP, on the structure that r²SCAN gave: 5.68 eV, direct, at Γ.", "In plain PBEsol, the valence top's projection on the atoms' orbitals is 88% N p. Half an electron was taken from N 2p.", "The radius was scanned on a coarser k-mesh, where plain PBEsol gives a gap of 3.27 eV. With N 2p's potential cut off at 1.55, 1.82 and 2.13 Å, the gap is 5.56, 5.65 and 4.96 eV, so 1.71 Å was taken, at the peak of a curve through those.", "With the correction, the projection is 91% N p at the valence top, and 81% Ca d at the conduction bottom.", "Band gap in r²SCAN itself, by our DFT code in the ground state: 3.82 eV, indirect, from a point near k = (0, 0, 0.17) to Γ. Here k is in the reciprocal axes of the conventional cell."]}, "run_times": {"this_calculation": ["VASP, PBEsol-1/2 ground state and band-edge search, with the coarser runs that choose the correction (12 atoms, 72 k-points): 81 s on 16 vCPUs (Intel Xeon)."]}}